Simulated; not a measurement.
{"formula": "LaAg4ZnAl2", "space_group": "R-3m", "property": "orbital make-up of the electronic states", "method": {"name": "r²SCAN, with Löwdin's projections of the states", "program": "our DFT code", "known_error": "In our tests on 61 crystals, our DFT code and VASP agreed within 0.05 eV on a centre and 1 point on a share nine times in ten, but another choice of orbitals often changes a share by 10 to 60% of itself, and typically moves a centre by 0.1 eV, or by 0.3 for an early metal's d and 0.7 for a metal's p."}, "notes": ["Our DFT code projects the states on free atoms' orbitals, made orthogonal by Löwdin's method, and our own script averages over energy, so counts and shares are approximate.", "A shell's centre is the mean energy of the middle 80% of its filled states, over all its element's atoms, and its marks are the means around their 10% and 90% points. Its count includes its share of the bonds, so a formally empty shell has one too.", "In our tests against measurement (in arXiv:1505.05245 and arXiv:2007.11150), r²SCAN put the d states of Zn and Cd 1.6 to 3.2 eV too high.", "Energies are from the Fermi level, and states are counted down to −12 eV, or −17 for La 5d, Zn 3d and Al 3p. A shell may have gaps between its marks, so its centre is a mean and needn't be a level. Weight in a distant band can pull a mark far out, and the centre too.", "Densities of states are of both spins, and are converged to about 5%, except beside narrow peaks and in dips. Those at the Fermi level are averaged over about 0.1 eV, so beside a steep edge they take in its tail.", "The rest of the states lies in shells that aren't named, such as most elements' outer s, or in no orbital, as between the atoms. Most metals' empty p shells aren't projected on, so their neighbours' counts and shares take in part of that weight.", "The d shell of La is wide enough to take in part of the neighbours' states, so its weight in the filled states and at the Fermi level can be too high.", "The f shell of La is empty in the free atom, so its count is mixed in from other states, and its weight in the filled states and at the Fermi level depends much on the projection."], "values": {"filled_shells": {"La 5d": {"electrons_per_atom": 2.2, "centre_eV": -1.72, "lower_mark_eV": -5.6, "upper_mark_eV": -0.2}, "La 4f": {"electrons_per_atom": 0.1, "centre_eV": -1.76, "lower_mark_eV": -5.6, "upper_mark_eV": -0.2}, "Ag 4d": {"electrons_per_atom": 9.8, "centre_eV": -5.42, "lower_mark_eV": -6.5, "upper_mark_eV": -4.5}, "Zn 3d": {"electrons_per_atom": 10.0, "centre_eV": -7.89, "lower_mark_eV": -8.1, "upper_mark_eV": -6.8}, "Al 3p": {"electrons_per_atom": 2.7, "centre_eV": -2.72, "lower_mark_eV": -6.5, "upper_mark_eV": -0.4}}, "states_at_the_fermi_level_per_eV_per_atom": 0.42, "mean_states_per_eV_per_atom_in_ranges_from_the_fermi_level": {"−1.5 to 0 eV": 0.43, "−0.3 to 0 eV": 0.43, "0 to 0.3 eV": 0.39, "0 to 1.5 eV": 0.35}, "shares_at_the_fermi_level_percent": {"Al 3p": 36, "La 5d": 34, "Ag 4d": 8, "La 4f": 2, "the rest": 20}, "states_at_the_fermi_level_per_eV_per_atom_of_its_element": {"La 5d": 1.13, "La 4f": 0.08, "Ag 4d": 0.065, "Zn 3d": 0.007, "Al 3p": 0.61}}, "structure": {"cell": {"a": 4.455, "c": 27.35}, "sites": [["La", "3a", 0, 0, 0], ["Ag", "6c", 0, 0, 0.1356], ["Ag", "6c", 0, 0, 0.4055], ["Zn", "3b", 0, 0, 0.5], ["Al", "6c", 0, 0, 0.243]], "relaxed_in": "r²SCAN", "starting_structure": "a calculated one from the Alexandria database"}, "ground_state": {"method": "r²SCAN", "program": "our DFT code", "energy_above_hull_meV_per_atom": 113, "magnetic_order": "none"}, "notes_on_the_results": {"notes": ["Within 1.5 eV of the Fermi level the density of states, per eV and atom and averaged over about 0.1 eV, is highest (0.51) at −0.50 eV. Within 1.5 eV of the Fermi level it is lowest (0.25) at the upper end of that range."]}, "run_times": {"this_property": ["Our DFT code, r²SCAN single point with density of states (8 atoms, 9×9×9 k-mesh, 17×17×17 k-mesh for the density of states): 22 s on 16 vCPUs (AMD EPYC)."]}}